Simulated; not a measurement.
{"formula": "RuOF2", "space_group": "Immm", "property": "one free layer's structure and bands, and the energy to peel it off the crystal", "method": {"name": "r²SCAN+rVV10, with HSE06 for the gap that is marked so", "program": "dft", "known_error": "Layers with moments or a Hubbard U are all but untested against measurement, and in our tests of r²SCAN+rVV10 on others its exfoliation energies lay within the wide scatter of measurements for three crystals and 35% under the one measurement for a fourth, the gaps of 11 monolayers were on average a fifth narrower than tunnelling spectra give on a substrate (which itself narrows them), and the ionisation energies of three dichalcogenides were within 0.15 eV of the usual values on a substrate, so that with the narrow gaps their affinities came out 0.4 to 0.6 eV too large, while wide-gap BN's ionisation energy was 1.5 eV too small. Those tests were all without HSE06."}, "notes": ["The gap is called direct or indirect in the zone of the layer's magnetic cell.", "Here k is in the reciprocal vectors of the layer's cell.", "The layer's values leave out spin–orbit coupling.", "The free layer keeps the order of spins that it has within the crystal, and no other was tried.", "The shortest contact between the crystal's layers is F–F.", "The layer was relaxed with about 14 Å of vacuum between its images, keeping its symmetry, and wasn't tested for distortions or unstable vibrations. Its cell is converged to about 0.3% by its stress, with any steps made between relaxations in fixed cells.", "The space group and the ground state are the bulk crystal's, as are the sizes of the errors in the later notes, though their warnings about the method hold for the layer too.", "The remaining notes are on the crystal's structure and ground state.", "Without a U, the gap in r²SCAN+rVV10 of a compound with moments on an open d shell can be several times too narrow.", "r²SCAN+rVV10 can choose the wrong magnetic order, or give one to a crystal that really has none."], "caution": "Some of these results are doubtful; see the notes after them.", "structure": {"free_layer": {"layer_group_in_its_standard_setting": "pmmm", "cell": {"a": 4.798, "b": 4.798, "gamma": 98.69}, "columns": ["element", "x", "y", "height_Å", "moment_within_its_sphere_μB"], "atoms": [["Ru", 0.0, 0.0, 0.0, 0.55], ["Ru", 0.5, 0.5, 0.0, -0.55], ["O", 0.25, 0.75, 0.0, 0.0], ["O", 0.75, 0.25, 0.0, 0.0], ["F", 0.25, 0.25, -1.273, 0.0], ["F", 0.75, 0.75, -1.273, 0.0], ["F", 0.25, 0.25, 1.273, 0.0], ["F", 0.75, 0.75, 1.273, 0.0]], "relaxed_in": "r²SCAN+rVV10"}, "bulk_crystal": {"cell": {"a": 3.139, "b": 3.636, "c": 8.354}, "sites": [["Ru", "2a", 0, 0, 0], ["O", "2d", 0.5, 0, 0.5], ["F", "4j", 0.5, 0, 0.1519]], "relaxed_in": "r²SCAN+rVV10", "starting_structure": "a calculated one from the Open Quantum Materials Database"}}, "values": {"exfoliation_energy_meV_per_Å2": 22.6, "exfoliation_energy_meV_per_atom": 64, "layer_band_gap_eV": 0.86, "layer_gap_is_direct": null, "layer_least_direct_gap_eV": 0.9, "layer_least_direct_gap_at": "a point near k = (0.24, −0.24)", "layer_band_gap_hse06_eV": 2.29, "layer_ionisation_energy_eV": 6.98, "layer_electron_affinity_eV": 6.12, "layer_magnetic_order": "antiferromagnetic", "layer_thickness_between_outermost_nuclei_Å": 2.55, "layer_strain_when_freed_percent": {"least": -0.4, "greatest": 0.1}, "layer_spacing_in_the_crystal_Å": 4.18, "shortest_contact_between_layers_Å": 2.91}, "ground_state": {"method": "r²SCAN+rVV10", "program": "dft", "energy_above_hull_meV_per_atom": 32, "magnetic_order": "antiferromagnetic"}, "notes_on_the_results": {"notes": ["The layer's gap comes out indirect, with its valence top at a point near k = (0.24, −0.24) and its conduction bottom at k = (0.5, 0), but by under 0.1 eV, too little for the method to settle.", "In HSE06, by the DFT code, at the same positions and without spin–orbit coupling, the layer's gap is 2.29 eV. The crystal's gap in HSE06 is 2.22 eV.", "The cell given is the layer's magnetic one, with 2 times the area of its chemical cell.", "The remaining notes are on the crystal's structure and ground state.", "The ground state leaves out spin–orbit coupling, which is strong on Ru, and can change or remove the moments, and with them the order and any gap."]}, "run_times": {"this_property": ["r²SCAN+rVV10 single point, 7 runs (8 atoms, 441 k-points, spin-polarised): 9 to 14 s each on 16 vCPUs (AMD EPYC), summing to 76 s.", "r²SCAN+rVV10 single point, 2 runs (8 atoms, 49 k-points, spin-polarised, cell with vacuum): 15 to 16 s each on 4 vCPUs (AMD EPYC).", "r²SCAN+rVV10 relaxation in a fixed cell, 4 runs (8 atoms, 49 k-points, spin-polarised, cell with vacuum): from 8 s (3 steps) to 11 s (4 steps) on 16 vCPUs (AMD EPYC), summing to 39 s.", "r²SCAN+rVV10 single point with band energies, 3 runs (8 atoms, 49 k-points, spin-polarised, cell with vacuum): from 10 s (bands at 35 k-points) to 17 s (bands at 90 k-points) on 16 vCPUs (AMD EPYC), summing to 37 s.", "HSE06 single point with band energies, 2 runs (8 atoms, spin-polarised): 19 s (80 k-points, bands at 6 k-points) and 28 s (30 k-points, bands at 4 k-points) on 16 vCPUs (AMD EPYC).", "Together these used 55 vCPU-minutes."]}}